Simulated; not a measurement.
{"material": "HfO2 with Al on 9.38% of the cation sites and V on 9.38% of the cation sites, stress-free", "series": ["Fluorite oxides with 3 Al on cation sites and 3 V on cation sites, in a cell of 32 formula units, stress-free: the host changes", "HfO2 with n Al on cation sites and n V on cation sites, in a cell of 32 formula units, stress-free: the number n changes", "HfO2 with 3 X on cation sites and 3 V on cation sites, in a cell of 32 formula units, stress-free: the element X changes"], "method": "Plane-wave PAW DFT in our DFT code, with static nuclei, in a neutral periodic cell of 32 formula units, Hf26Al3V3O64. Structures were searched with the learned potential PET-MAD, which also proposed the steps, and relaxed on r²SCAN+rVV10's forces at the k-point (¼, ¼, ¼). Values in r²SCAN, PBEsol and LDA are each relaxed again in that functional, on its own lattice, and HSE06's are single points on the r²SCAN+rVV10 structures. Energies, gaps and charges are taken on four k-points that include Γ, after a search for lower electronic states, which also tries spin in the main method, and in the others if the gap is narrow. A gap is between the last filled and the first empty level there, a defect's included. The smooth cutoff is centred at 570 eV, or 510 eV in HSE06. The cell's edges are free and its angles held, but for the monoclinic phase's own. The polar phase's long axis is a, its polar and spacer layers alternate along b, and its polar axis is c. Space groups are those of the pure oxides. Each phase was tested for a plateau by relaxing its atoms further, towards 0.001 eV/Å, and then its cell if they moved, and any fall of over 0.5 meV per formula unit was kept. The cations are in one fixed quasi-random arrangement. Coordinations are Hoppe's effective ones, with their weighted bond lengths. The search for the tetragonal phase leans against forms in which Hf and Zr lose their eighth bond, and of two searches for a sevenfold phase, one that keeps it whole is preferred to one that half collapses. Two cells' levels are lined up by the mean electrostatic potential at their O atoms. There is no vibrational, surface or interface energy.", "known_errors": ["The checks against measurements give mean differences, for r²SCAN+rVV10 unless another method is named. Our marks were set beforehand. A value's is in brackets, and changes between compositions or stresses have to be within 50% of their size, with 80% going the right way.", "The polar phase's lattice constants, against measured ones of HfO2 with Ce, Y or Zr and of ZrO2: 0.6% off on 16 values (mark 1%). This met our marks.", "The HSE06 gap, against a film of Hf0.5Zr0.5O2: 6% too high on 1 value (mark 10%). This met our marks.", "The tetragonal phase's energy over the monoclinic's at 0 K, against the heats of that change in hot HfO2 and ZrO2: 28% too high on 2 values (mark 30%); the change is 98% off. This missed our marks.", "Whether the dopants with which one lab found a high remanent polarisation (Y, La, Sr, Ba, Nd, Sm and Er) favour polar over monoclinic HfO2, at 6.25%, more than those with a low one (Al, Ga, In, Mg, Co and Ni): 42 of 42 pairs go the right way. This met our marks. The order within either group wasn't tested.", "Which way HfO2's phases move with more Y, Sr, Ba, Mg or Ce, against experiment: 5 of 6 go the right way. This met our marks. The wrong one is Mg's.", "Other dopants weren't checked, nor the effects of vacancies or strain.", "VASP's r²SCAN+rVV10 differs by 6% on 23 energies (of 36 meV per formula unit on average).", "In undoped crystals, on 33 energies (of 47 meV per formula unit on average), the differences from the RPA are 6% for r²SCAN+rVV10, 33% for r²SCAN, 13% for PBEsol, 35% for LDA and 50% for HSE06.", "A doped cell's stress-free phases are searched twice, the second time harder. So a lower form may remain.", "Another quasi-random arrangement of the dopants changed 84 energies between phases by 24% on average, and 28 meV per formula unit at most."], "doubts": ["Some of these results are doubtful; see the notes after them."], "energy_over_the_polar_phase_meV_per_formula_unit": {"monoclinic (P2₁/c)": {"r²SCAN+rVV10": -51.8, "PBEsol": -60.7, "LDA": -50.5, "HSE06": -73.5, "methods_agree_on_the_sign": "yes among these, but the polar phase isn't kept in r²SCAN"}, "antipolar orthorhombic (Pbca)": {"r²SCAN+rVV10": 33.4, "PBEsol": 28.5, "LDA": 23.9, "HSE06": 48.8, "methods_agree_on_the_sign": "yes among these, but the polar phase isn't kept in r²SCAN"}, "tetragonal (P4₂/nmc)": {"r²SCAN+rVV10": -38.4, "PBEsol": -34.6, "LDA": -31.3, "HSE06": -49.8, "methods_agree_on_the_sign": "yes among these, but the polar phase isn't kept in r²SCAN"}, "non-polar orthorhombic (Pbcn)": {"r²SCAN+rVV10": -12.3, "PBEsol": -9.2, "LDA": 33.0, "HSE06": -55.8, "methods_agree_on_the_sign": "no among these, but the polar phase isn't kept in r²SCAN"}}, "lowest_of_these": {"r²SCAN+rVV10": "monoclinic", "PBEsol": "monoclinic", "LDA": "monoclinic", "HSE06": "monoclinic"}, "r²SCAN+rVV10_over_the_polar_phase_in_two_other_quasi_random_arrangements_searched_once_meV_per_formula_unit": ["no polar phase was found", "no polar phase was found"], "changes": {"from": "HfO2, stress-free", "the monoclinic (P2₁/c) phase's energy over the polar phase's, in meV per formula unit": {"r²SCAN+rVV10": -7.6, "PBEsol": 0.1, "LDA": -0.9, "HSE06": -4.2, "methods_agree_on_the_sign": "too close to tell among these, but the polar phase isn't kept in r²SCAN"}, "the antipolar orthorhombic (Pbca) phase's energy over the polar phase's, in meV per formula unit": {"r²SCAN+rVV10": 53.2, "PBEsol": 45.2, "LDA": 42.5, "HSE06": 62.2, "methods_agree_on_the_sign": "yes among these, but the polar phase isn't kept in r²SCAN"}, "the tetragonal (P4₂/nmc) phase's energy over the polar phase's, in meV per formula unit": {"r²SCAN+rVV10": -119.7, "PBEsol": -109.9, "LDA": -99.6, "HSE06": -127.0, "methods_agree_on_the_sign": "yes among these, but the polar phase isn't kept in r²SCAN"}, "the non-polar orthorhombic (Pbcn) phase's energy over the polar phase's, in meV per formula unit": {"r²SCAN+rVV10": -78.2, "PBEsol": -71.8, "LDA": -90.0, "HSE06": -51.7, "methods_agree_on_the_sign": "yes among these, but the polar phase isn't kept in r²SCAN"}, "the polar phase's gap, in eV": {"r²SCAN+rVV10": -3.0, "PBEsol": -2.63, "LDA": -2.74, "HSE06": -3.02, "methods_agree_on_the_sign": "yes among these, but the polar phase isn't kept in r²SCAN"}, "the polar phase's last filled and first empty levels, in eV": {"HSE06": [0.14, -2.89]}}, "phases": {"polar orthorhombic (Pca2₁)": {"search": "PET-MAD relaxed 67 starts, of which 36 kept this phase, and r²SCAN+rVV10 refined 6.", "r²SCAN+rVV10": {"a_b_c_A": [5.264, 4.954, 5.01], "volume_per_cation_site_A3": 32.66, "by_element": {"Al": {"coordination": 5.0, "bond_A": 1.914, "bader_charge_e": 2.59}, "Hf": {"coordination": 6.3, "bond_A": 2.11, "bader_charge_e": 2.73}, "V": {"coordination": 4.5, "bond_A": 1.813, "bader_charge_e": 2.36}, "O": {"coordination": 2.9, "bond_A": 2.044, "bader_charge_e": -1.34}}, "mean_anion_shifts_from_fluorite_A": {"tetragonal_along_a": 0.412, "polar_along_c": 0.188, "antipolar_along_c": 0.276}, "rms_shift_from_the_pure_phase_A": 0.24}, "PBEsol": {"a_b_c_A": [5.251, 4.954, 5.012]}, "LDA": {"a_b_c_A": [5.183, 4.91, 4.957]}, "gap_eV": {"r²SCAN+rVV10": 1.98, "PBEsol": 1.75, "LDA": 1.63, "HSE06": 3.12}}, "monoclinic (P2₁/c)": {"search": "PET-MAD relaxed 51 starts, of which 51 kept this phase, and r²SCAN+rVV10 refined 2.", "r²SCAN+rVV10": {"a_b_c_A": [5.318, 5.057, 5.045], "angles_deg": [90.0, 90.0, 98.1], "volume_per_cation_site_A3": 33.58, "by_element": {"Al": {"coordination": 5.1, "bond_A": 1.893, "bader_charge_e": 2.59}, "Hf": {"coordination": 6.4, "bond_A": 2.108, "bader_charge_e": 2.72}, "V": {"coordination": 4.4, "bond_A": 1.805, "bader_charge_e": 2.36}, "O": {"coordination": 2.9, "bond_A": 2.039, "bader_charge_e": -1.34}}}, "r²SCAN": {"a_b_c_A": [5.337, 5.072, 5.056], "angles_deg": [90.0, 90.0, 98.1]}, "PBEsol": {"a_b_c_A": [5.307, 5.056, 5.061], "angles_deg": [90.0, 90.0, 98.4]}, "LDA": {"a_b_c_A": [5.246, 5.008, 5.026], "angles_deg": [90.0, 90.0, 98.6]}, "gap_eV": {"r²SCAN+rVV10": 2.24, "r²SCAN": 2.26, "PBEsol": 1.93, "LDA": 1.86, "HSE06": 3.4}, "last_filled_and_first_empty_levels'_shifts_from_the_polar_phase_eV": {"HSE06": [0.1, 0.38]}}, "antipolar orthorhombic (Pbca)": {"search": "PET-MAD relaxed 67 starts, of which 50 kept this phase, and r²SCAN+rVV10 refined 5.", "r²SCAN+rVV10": {"a_b_c_A": [5.176, 4.941, 5.025], "volume_per_cation_site_A3": 32.13, "by_element": {"Al": {"coordination": 5.0, "bond_A": 1.92, "bader_charge_e": 2.6}, "Hf": {"coordination": 6.7, "bond_A": 2.124, "bader_charge_e": 2.73}, "V": {"coordination": 4.3, "bond_A": 1.82, "bader_charge_e": 2.32}, "O": {"coordination": 3.1, "bond_A": 2.061, "bader_charge_e": -1.34}}}, "r²SCAN": {"a_b_c_A": [5.195, 4.957, 5.043]}, "PBEsol": {"a_b_c_A": [5.175, 4.942, 5.024]}, "LDA": {"a_b_c_A": [5.126, 4.896, 4.977]}, "gap_eV": {"r²SCAN+rVV10": 1.97, "r²SCAN": 1.97, "PBEsol": 1.78, "LDA": 1.75, "HSE06": 3.07}, "last_filled_and_first_empty_levels'_shifts_from_the_polar_phase_eV": {"HSE06": [0.13, 0.08]}}, "tetragonal (P4₂/nmc)": {"search": "PET-MAD relaxed 51 starts, of which 51 kept this phase, and r²SCAN+rVV10 refined 2.", "r²SCAN+rVV10": {"a_b_c_A": [5.243, 4.996, 5.021], "volume_per_cation_site_A3": 32.88, "by_element": {"Al": {"coordination": 4.0, "bond_A": 1.811, "bader_charge_e": 2.59}, "Hf": {"coordination": 6.3, "bond_A": 2.113, "bader_charge_e": 2.73}, "V": {"coordination": 4.6, "bond_A": 1.796, "bader_charge_e": 2.36}, "O": {"coordination": 2.8, "bond_A": 2.028, "bader_charge_e": -1.34}}, "rms_shift_from_the_pure_phase_A": 0.39, "share_of_Hf_and_Zr_with_eight_bonds_of_those_that_vacancies_allow": 0.31}, "r²SCAN": {"a_b_c_A": [5.277, 5.006, 5.04]}, "PBEsol": {"a_b_c_A": [5.238, 4.999, 5.024]}, "LDA": {"a_b_c_A": [5.165, 4.961, 4.974]}, "gap_eV": {"r²SCAN+rVV10": 2.38, "r²SCAN": 2.35, "PBEsol": 2.04, "LDA": 2.06, "HSE06": 3.6}, "last_filled_and_first_empty_levels'_shifts_from_the_polar_phase_eV": {"HSE06": [-0.07, 0.41]}}, "non-polar orthorhombic (Pbcn)": {"search": "PET-MAD relaxed 51 starts, of which 51 kept this phase, and r²SCAN+rVV10 refined 2.", "r²SCAN+rVV10": {"a_b_c_A": [5.645, 4.827, 5.109], "volume_per_cation_site_A3": 34.8, "by_element": {"Al": {"coordination": 5.3, "bond_A": 1.92, "bader_charge_e": 2.6}, "Hf": {"coordination": 5.7, "bond_A": 2.07, "bader_charge_e": 2.73}, "V": {"coordination": 4.6, "bond_A": 1.827, "bader_charge_e": 2.38}, "O": {"coordination": 2.7, "bond_A": 2.015, "bader_charge_e": -1.34}}}, "r²SCAN": {"a_b_c_A": [5.68, 4.83, 5.128]}, "PBEsol": {"a_b_c_A": [5.65, 4.831, 5.108]}, "LDA": {"a_b_c_A": [5.56, 4.809, 5.051]}, "gap_eV": {"r²SCAN+rVV10": 2.25, "r²SCAN": 2.25, "PBEsol": 2.02, "LDA": 2.05, "HSE06": 3.43}, "last_filled_and_first_empty_levels'_shifts_from_the_polar_phase_eV": {"HSE06": [-0.11, 0.21]}}}, "r²SCAN+rVV10_structure_of_the_polar_phase": {"cell_A": [[10.527, 0.0, 0.0], [0.0, 9.909, 0.0], [0.0, 0.0, 10.02]], "fractional_positions": {"Al": "0.0288 0.9962 0.0004; 0.4894 0.2578 0.2795; 0.5205 0.4986 0.5131", "Hf": "0.0154 0.0032 0.4959; 0.9928 0.2381 0.2446; 0.9873 0.2377 0.7488; 0.0233 0.5120 0.9934; 0.0055 0.5016 0.4980; 0.9874 0.7524 0.2456; 0.9804 0.7454 0.7447; 0.2374 0.0119 0.2506; 0.2295 0.0076 0.7563; 0.2720 0.2512 0.0011; 0.2700 0.2452 0.5008; 0.2388 0.5122 0.7365; 0.2685 0.7388 0.9964; 0.2618 0.7279 0.4905; 0.5185 0.0301 0.0165; 0.5111 0.0093 0.4903; 0.4843 0.2406 0.7477; 0.5268 0.5092 0.9961; 0.4859 0.7436 0.2506; 0.7367 0.0077 0.2465; 0.7365 0.0004 0.7563; 0.7720 0.2447 0.9901; 0.7663 0.2348 0.4993; 0.7308 0.5114 0.7391; 0.7742 0.7455 0.9977; 0.7521 0.7296 0.4868", "V": "0.2144 0.5028 0.2571; 0.4715 0.7681 0.7699; 0.7102 0.4844 0.2599", "O": "0.1569 0.1612 0.1369; 0.1136 0.1437 0.3785; 0.1376 0.1436 0.6273; 0.1047 0.1312 0.8831; 0.0599 0.4171 0.1790; 0.1806 0.4074 0.4111; 0.0713 0.4065 0.6673; 0.1869 0.4098 0.9168; 0.1599 0.6344 0.1286; 0.0941 0.6351 0.3731; 0.1296 0.6455 0.6201; 0.1171 0.6488 0.8703; 0.0717 0.9158 0.1634; 0.1747 0.8982 0.4127; 0.0743 0.9058 0.6690; 0.1820 0.9054 0.9266; 0.4120 0.1591 0.1400; 0.3651 0.1090 0.3793; 0.3857 0.0940 0.6302; 0.3618 0.1061 0.8866; 0.3039 0.3984 0.1675; 0.4344 0.3510 0.4276; 0.3159 0.3329 0.6802; 0.4348 0.3496 0.9210; 0.4200 0.6428 0.0936; 0.3255 0.6200 0.3249; 0.3745 0.5805 0.5838; 0.3692 0.6164 0.8530; 0.3300 0.8683 0.1538; 0.4208 0.8404 0.4243; 0.3232 0.8230 0.6861; 0.4394 0.8548 0.9106; 0.6606 0.1378 0.1159; 0.6085 0.1497 0.3660; 0.6357 0.1238 0.6211; 0.6106 0.1485 0.8741; 0.5626 0.3985 0.1846; 0.6804 0.4043 0.4164; 0.5702 0.3962 0.6628; 0.6860 0.4127 0.9180; 0.6652 0.6191 0.1294; 0.5840 0.6191 0.3723; 0.6318 0.6259 0.6079; 0.6083 0.6562 0.8647; 0.5708 0.9086 0.1754; 0.6700 0.9020 0.4197; 0.5600 0.8817 0.6800; 0.6794 0.9139 0.9322; 0.9104 0.1163 0.1033; 0.8648 0.1051 0.3654; 0.8882 0.1043 0.6163; 0.8519 0.1236 0.8555; 0.8092 0.3677 0.1821; 0.9295 0.3356 0.4225; 0.8206 0.3442 0.6672; 0.9363 0.3481 0.9233; 0.9178 0.6384 0.1000; 0.8346 0.5996 0.3457; 0.8803 0.6073 0.6100; 0.8639 0.6122 0.8625; 0.8198 0.8469 0.1733; 0.9225 0.8387 0.4239; 0.8113 0.8375 0.6683; 0.9311 0.8656 0.9141"}}, "notes_on_the_results": {"doubts": ["In r²SCAN, the polar phase relaxed to a structure nearer to the Pbcn phase. It ended 0.14 Å rms from the pure Pbcn phase, with 0 atoms over 0.7 Å from its sites, and 0% of the way to the monoclinic phase.", "The cell that is listed as tetragonal is so only on average. It has distorted with the cell's own period, and only 31% of the Hf and Zr that could have eight bonds keep them. An undistorted tetragonal phase would lie higher."]}, "run_times": ["one phase's search with PET-MAD, and its r²SCAN+rVV10 relaxations in our DFT code, 20 runs (96 atoms): 186 to 850 s each on 8 vCPUs (AMD EPYC, AMD EPYC 9755, Intel Xeon).", "tighter r²SCAN+rVV10 relaxations of the phases in our DFT code, 13 runs (96 atoms): 62 to 115 s each on 8 vCPUs (AMD EPYC 9755).", "r²SCAN+rVV10 single points in our DFT code, with a search for lower electronic states and Bader charges (96 atoms): 2,170 s on 8 vCPUs (AMD EPYC 9755).", "the phases, bands and saddle relaxed again in r²SCAN, in our DFT code, with steps from PET-MAD (96 atoms): 523 s on 8 vCPUs (AMD EPYC 9755).", "tighter r²SCAN relaxations of the phases in our DFT code (96 atoms): 266 s on 8 vCPUs (AMD EPYC 9755).", "r²SCAN single points in our DFT code, with a search for lower electronic states (96 atoms): 470 s on 8 vCPUs (AMD EPYC 9755).", "the phases, bands and saddle relaxed again in PBEsol, in our DFT code, with steps from PET-MAD (96 atoms): 277 s on 8 vCPUs (AMD EPYC 9755).", "tighter PBEsol relaxations of the phases in our DFT code (96 atoms): 264 s on 8 vCPUs (AMD EPYC 9755).", "PBEsol single points in our DFT code, with a search for lower electronic states (96 atoms): 125 s on 8 vCPUs (AMD EPYC 9755).", "the phases, bands and saddle relaxed again in LDA, in our DFT code, with steps from PET-MAD (96 atoms): 400 s on 8 vCPUs (AMD EPYC 9755).", "tighter LDA relaxations of the phases in our DFT code (96 atoms): 312 s on 8 vCPUs (AMD EPYC 9755).", "LDA single points in our DFT code, with a search for lower electronic states (96 atoms): 125 s on 8 vCPUs (AMD EPYC 9755).", "HSE06 single points in our DFT code, with a search for lower electronic states, 2 runs (96 atoms): 44 to 54 s each on one H100."]}